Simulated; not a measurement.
{"formula": "Ca2Mg7", "space_group": "R-3m", "property": "plasma frequency and Fermi velocity", "method": {"name": "r²SCAN", "program": "The DFT code and BoltzTraP2 26.3.1", "known_error": "In our tests on 28 metals, its plasma frequencies missed the measured ones by 13% in the median and were mostly too high, most of all in the magnets Fe and FeSn, at 1.7 and 2.6 times the measured."}, "notes": ["BoltzTraP2 interpolated the bands from 3000 irreducible k-points. The sums over the Fermi surface are at 300 K, without spin–orbit coupling. The plasma frequency is Drude's, unscreened. All electrons are taken to have one mean free path λ, which isn't calculated. Correlations that make electrons heavier are left out."], "structure": {"cell": {"a": 6.142, "c": 44.819}, "sites": [["Ca", "6c", 0, 0, 0.3486], ["Ca", "6c", 0, 0, 0.4439], ["Mg", "3a", 0, 0, 0], ["Mg", "6c", 0, 0, 0.1113], ["Mg", "6c", 0, 0, 0.222], ["Mg", "9d", 0.5, 0, 0.5], ["Mg", "18h", 0.1655, 0.8345, 0.7223]], "relaxed_in": "r²SCAN", "starting_structure": "a calculated one from the Alexandria database"}, "values": {"plasma_frequency_eV": 4.16, "rms_fermi_velocity_1e5_m_per_s": 5.83, "resistivity_times_mean_free_path_1e-16_ohm_m2": 18.3, "lowest_plasma_frequency_eV": 3.91, "highest_plasma_frequency_eV": 4.28, "resistivity_times_mean_free_path_along_best_axis_1e-16_ohm_m2": 17.7, "resistivity_times_mean_free_path_along_worst_axis_1e-16_ohm_m2": 19.6}, "ground_state": {"method": "r²SCAN", "program": "dft", "energy_above_hull_meV_per_atom": 28, "magnetic_order": "none"}, "notes_on_the_results": {"notes": ["The plasma frequency is 4.28 eV in the ab plane and 3.91 along c, with a root mean square of 4.16. On their own k-mesh, these sums have 0.53 states per eV and atom at the Fermi level.", "The resistivity times λ is 17.7 × 10⁻¹⁶ Ω m² in the ab plane and 19.6 along c, with a harmonic mean of 18.3."]}, "run_times": {"this_property": ["r²SCAN single point with band energies, 12 runs (18 atoms, 100 k-points): from 10 s (bands at 28 k-points) to 82 s (bands at 1,500 k-points) on 16 vCPUs (AMD EPYC), summing to 8.4 min.", "BoltzTraP2, band interpolation and Boltzmann transport, 6 runs (18 atoms, 11 bands): from 3 s (28 irreducible k-points) to 62 s (3,000 irreducible k-points) on 4 vCPUs (AMD EPYC), summing to 90 s.", "Together these used 2.4 vCPU-hours."]}}